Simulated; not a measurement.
{"formula": "MgSiO3", "space_group": "R-3", "property": "point defect", "of": {"defect": "Al on Mg's site"}, "method": {"name": "r²SCAN supercell at one k-point, searched from several starting structures in PBEsol, corrected for its size, and set against HSE06's band edges", "program": "VASP 6.6.1, with our DFT code for the band edges and the permittivity, and pydefect 0.10.1 for the correction"}, "notes": ["Charges from +1 to −1 were calculated, in a supercell of 80 atoms whose images lie 9.5 Å apart. There, at one mean-value k-point, away from Γ, VASP relaxed eleven defect structures with PBEsol, and then, with r²SCAN, the best at each charge that the defect held. A relaxation stops, often at its first step in the second functional, once it is predicted to gain under 4 meV more in the first or 8 meV in the second, and that gain is counted. One that runs out of steps may have up to 50 meV left. The size correction (after Kumagai and Oba) uses a static permittivity of 9.2 to 9.3 by axis.", "The remaining notes are on the crystal's structure and ground state.", "The gap in r²SCAN is typically 20 to 30% too narrow, by our tests."], "caution": "Some of these results are doubtful; see the notes after them.", "values": {"host_band_gap_eV": 8.13, "stable_charges": [1, 0], "further_charges_may_be_stable": true, "transition_levels": [{"charges": "+1/0", "above_valence_band_eV": null, "below_conduction_band_eV": null}], "formation_energy_with_fermi_level_at_valence_band_top_eV": {"+1": -3.81, "0": null, "-1": 12.12}, "formation_energy_with_fermi_level_in_mid_gap_eV": 0.26, "growth_for_these_energies": {"favours_the_defect": "most", "chemical_potentials_from_elements_at_0_K_eV": {"Al": -1.52, "Mg": -1.71}, "in_equilibrium_with": ["the phases into which the crystal would decompose, in its place", "elemental Si", "solid SiO₂ from the Materials Project", "solid Mg₂SiO₄ from the Materials Project", "solid Mg₂Al₄Si₅O₁₈ from the Materials Project"]}, "unpaired_electrons": {"+1": 0, "0": 1}}, "structure": {"cell": {"a": 4.731, "c": 13.562}, "sites": [["Mg", "6c", 0, 0, 0.1404], ["Si", "6c", 0, 0, 0.3422], ["O", "18f", 0.0113, 0.3807, 0.9264]], "relaxed_in": "r²SCAN", "starting_structure": "a calculated one from the Materials Project"}, "ground_state": {"method": "r²SCAN", "program": "our DFT code", "energy_above_hull_meV_per_atom": 109, "magnetic_order": "none"}, "notes_on_the_results": {"notes": ["Aligned by the mean electrostatic potential, HSE06's valence-band top lies 0.89 eV below r²SCAN's, and its conduction-band bottom 0.16 eV above r²SCAN's, whose gap is 7.09 eV with the supercell's settings. Unless it is said below, a deep level stays put while those edges move, so its depth changes by that edge's shift.", "It isn't known whether the defect can turn negative.", "At a charge of +1, it has 6 O at 1.89 to 2.06 Å, where Mg had 6 O at 1.99 to 2.17 Å. At a charge of 0 the defect has the localised electron. 42% of its orbital is on one Al, with 44% in all on six O nearby. The Al's 6 bonds to O, of 1.89 to 2.06 Å, change by between −0.03 and +0.46 Å. The Al moves 0.36 Å relative to those neighbours.", "These energies put the crystal 102 meV per atom above its competing phases of other formulas, so it is taken as level with them, which narrows the chemical potentials' range or fixes them.", "The following capture's numbers are only for information, and aren't settled, since the energy of one of its two charges isn't. At a charge of 0 the defect can capture a hole from the valence-band top, which frees 7.28 eV. The atoms then move, by 2.9 amu^½ Å in mass-weighted distance, and give 2.19 eV to phonons, so the emission peaks at 5.09 eV. Of that relaxation, 0.51 eV is the correction for the cell's size, mostly for the ions' polarisation beyond it. The motion and its forces are only those within the cell. By the forces that set off that motion, the phonons' mean energy is 69 meV, and so the Huang–Rhys factor is 32. That makes the band 0.91 eV wide at half its height in the cold, and 0.98 eV at 300 K. The two states' parabolas cross 3.0 eV up, which is the classical barrier to capture without light. Any error in HSE06's gap passes into these energies.", "At a charge of 0 the electron is loosely trapped. In our tests such ones came out up to 1.1 eV deeper than in HSE06, so that charge's energy and levels aren't settled.", "These numbers aren't settled, and are only for information. With the Fermi level at the valence-band top, the formation energy came out at 3.47 eV at a charge of 0. A localised carrier's energy is from an orbital of the distorted cell without it, and moves with its band edge from r²SCAN to HSE06. Counted from the valence-band top, the runs put the level (+1/0) at 7.28 eV.", "O₂ is taken as no richer than at 1000 K and 1 bar, and all else is at 0 K. With the Fermi level less than 3.81 eV above the valence-band top its energy is below zero, so it would form until it had pushed the Fermi level back. No growth is in equilibrium with so unstable a crystal. Its own atoms' chemical potentials are on average 0.10 eV higher than those that are used, and one element's may be many times that, which would shift the formation energies, but not the levels.", "Only the nearest neighbours are listed, so longer bonds may be left out. HSE06 often makes so wide a gap too narrow, by a few tenths of an eV or, in the widest, by over 2 eV, so levels may lie further from one edge or both than is given, and one just inside the true gap may be missed. The edges' error also passes into the formation energies of charged states, and of those with a shallow or localised carrier.", "The remaining notes are on the crystal's structure and ground state.", "The crystal lies 109 meV per atom above another structure of this formula, a measured one (COD 1548551) in space group P2_1/c."], "on_the_method": {"known_error": "Twenty donors' levels were 0.15 eV from measured ones on average, but the seven deeper than 0.1 eV were 0.4 off and the worst 1.4; formation energies were 0.5 eV off for Schottky and Frenkel pairs, nearly all in halides, and a like calculation of neutral oxygen vacancies was 0.8 eV off."}}, "run_times": {"this_property": ["Our DFT code, r²SCAN single point (10 atoms, 100 k-points): 5 s on 4 vCPUs (AMD EPYC).", "Our DFT code, HSE06 single point with band energies (10 atoms, 4×4×4 k-mesh, bands at 1 k-point): 11 s on 16 vCPUs (AMD EPYC).", "Our DFT code, r²SCAN single point with band energies (10 atoms, 6×6×6 k-mesh, bands at 4 k-points): 7 s on 4 vCPUs (AMD EPYC).", "Our DFT code, r²SCAN DFPT Γ-point phonons, permittivity and Born charges with their ground state (10 atoms, 100 k-points, further k-points of its own for the field's response): 11 s on 16 vCPUs (AMD EPYC).", "pydefect, finite-size charge corrections, 18 runs: 2 to 3 s each on 4 vCPUs (AMD EPYC), summing to 37 s.", "Its runs, timed or not, include those on the perfect crystal, and any on an element, but not those behind its hull of competing phases."]}}